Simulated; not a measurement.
{"property": "capture of carriers at a defect's level", "host": "β-Si₃N₄", "formula": "Si3N4", "space_group": "P6_3/m", "defect": "Mg on a site of Si next to a vacancy of N", "symbol": "Mg_Si–v_N", "level": "(0/-1)", "lies_on": "site 1 of N's 2 kinds (3 Si at a mean 1.73 Å in the crystal)", "series": ["Capture at the levels of Mg_Si–v_N in β-Si₃N₄", "Capture at the (0/-1) level of Mg_Si in β-Si₃N₄, alone and with a neighbouring defect", "Capture at the (0/-1) level of v_N in β-Si₃N₄, alone and with a neighbouring defect"], "method": "Every value is calculated by DFT, and not measured, in our plane-wave PAW DFT code. Each is under its method's name: the screened hybrid HSE06; DD-r²SCAN, which is r²SCAN with a share of 1/ε∞ = 0.248 of unscreened exact exchange; the middle-range hybrid HISS; or plain r²SCAN, whose gap is too narrow. The cell has 168 sites, on r²SCAN's lattice, with one mean-value k-point and smooth cutoffs centred on 480 eV (HSE06 and HISS) and 510 eV (DD-r²SCAN and r²SCAN). Each charge's start came from a search of many sites, shapes and spins in r²SCAN and HSE06, on an earlier build. HSE06 relaxed those starts. To find two states that a downhill path joins, one charge's structure is then given the other charge and relaxed. Each method relaxed both states at those spins, and followed each along the line through the minima, with closed shells kept unpolarised. Lower electronic states were searched for at both minima's structures, and not at the other points. The points take a looser SCF tolerance than the default, which moved a test's energy by under 0.2 meV. Where the carrier leaves its orbital on the defect, the difference of the two curves is extended as a straight line. Levels have Kumagai and Oba's correction (Phys. Rev. B 89, 195205), and count from that method's own band edges. The ions beyond the cell are added, as a second vibration that a point charge displaces, to the relaxation energies, Huang–Rhys factors, light, barriers and cross-sections. Cross-sections follow Alkauskas, Yan and Van de Walle (Phys. Rev. B 90, 075202), on each method's anharmonic curves. All take HSE06's electron–phonon coupling with the bands within 26 meV of the edge, uncorrected for the cell's charge, and a point charge's Sommerfeld factor at HSE06's harmonic mean mass. That analysis is by our own code. There is no spin–orbit coupling, dispersion term, vibrational entropy or narrowing of the gap by vibrations.", "lab_check": {"result": "This kind missed most of the marks that were set before it was compared with measurements. Only its levels passed. The figures are HSE06's, mostly for Si, Ge and GaN, and no gate oxide or silicon nitride was checked.", "levels": "Passed in HSE06 and DD-r²SCAN, and missed in the other two. 55 of 57 were found, and missed by 0.13 eV on average (10% of the gap), and by up to 0.67. DD-r²SCAN's missed by 0.13, HISS's by 0.18 and r²SCAN's by 0.28. Differences within a host missed by 0.14 eV, which is 90% of their mean size, though those over 0.2 eV had the right sign in 93% of pairs. The only three in oxides (Ga₂O₃ and ZnO) were all about 0.4 eV too shallow (34 to 71% of their depth). HSE06's gaps of GaN and AlN are 8% too narrow, and the other hybrids' 5 to 16% too wide. Oxides' gaps may be further off.", "relaxation_energies": "Missed. 20 were too large by 0.17 eV on average (53% of the measured mean), as an offset and not a factor, and the other hybrids' were larger still. In GaN about 0.07 eV of that comes from how the measured ones are defined. Changes within a host were good to 28%, and those over 0.1 eV had the right sign in 96% of pairs. Ten phonon energies were 37% too low, largely as they leave out the ions beyond the cell.", "light": "Missed. All 16 energies were too low, by 0.45 eV on average (17%; DD-r²SCAN's missed by 12% and HISS's by 11%) and by up to 1.3 in ZnO, though changes over 0.2 eV within a host all had the right sign. Ten widths in GaN were within 11% on average, but their order was unreliable.", "cross_sections": "Missed badly. 30 of 44 got a value. The 16 that release under three times their relaxation energy were off by a median factor of 10, and by up to 10⁵. The other 14 were off by a median factor of about 6,000, and by up to 10¹⁰ or more, nearly all too low, as were all 7 at attractive centres.", "barriers": "Missed. The cross-sections' own had a value for only 11, which missed by 0.02 eV on average, or as much as their size. Of the 16 classical barriers on the curves, 8 were under 0.1 eV, and the rest were 0.12 to 2.3 eV. So a high barrier or a small cross-section here doesn't show that the real capture is slow."}, "known_error": "A random sample, of 69 levels of 25 defects, was repeated in HSE06 in a cell about twice as large, at one k-point. In gaps over 2 eV the levels moved by 0.3% of the gap on average, the relaxation energies by 1.5% of their mean and the barriers by 5% of theirs. In narrower gaps those were 1.3%, 7% and 27%, the last mostly in a few cases. Cross-sections typically moved under twofold, but at worst by over 10⁵ (in Ge). By the later, fuller set of those repeats, about one in nine distances between the minima, and one in seven Huang–Rhys factors, moved by 10% or more. Searching 26 crossings in all coordinates changed their barriers by about 20% of their mean, and lowered 5 by over 0.1 eV. In a small cell, VASP's HSE06 repeated 172 sums of the two relaxation energies to 0.3% of their mean in the wider gaps, and to 0.5% in the narrower. In one more it ended in another electronic state, and was 55% higher. A barrier that rests on an extended curve is rough. Searching 61 defects again, with three times the random moves, found a lower state at 7 of their 183 stable charges (4%).", "definitions": "Q is the mass-weighted distance along the straight line from the higher charge's minimum (x = 0) to the lower's (x = 1). A charge's relaxation energy is its energy at the other's structure above its own minimum. Its phonon energy is from the cell's curvature along Q about that minimum, and its Huang–Rhys factor counts the phonons in its relaxation. A barrier on the curves is the least classical energy at which the two states meet, with the carrier at its band's edge. Tunnelling or a crossing off the line can make a real activation energy far lower, and a repulsive centre's field adds to it. Marcus's is (released − λ)²/4λ, for the mean relaxation energy λ, where the two are within twofold. A capture is inverted if it releases more than the final charge's relaxation energy. Light's energies are vertical ones, between the level and that band's edge. They're given where they lie in the gap and both charges keep the carrier on the defect, and don't show that it glows. A width is at half height, for a Gaussian. It takes one vibration along the line for all those in the cell, and so is narrower than they would give wherever soft and stiff ones both take part. A cross-section is for direct capture by many phonons alone, into one final structure, and is the coefficient over √(3kT/m), with the density-of-states mass. It leaves out capture through excited or hydrogen-like states, other vibrations, Auger capture and light, so a real one can be far larger. The carrier is taken to be in its band, though many oxides trap holes by themselves. A host's atom between the sites, with an empty site beside it, has sometimes just swung aside by about 1 Å, with its bonds whole. A small v is a vacancy.", "notes_with_values_in_HSE06_unless_they_name_another_method": ["Some of these results are doubtful; see the notes after them."], "band_gap_eV": {"HSE06": 5.77, "DD-r²SCAN": 6.95, "HISS": 6.62, "r²SCAN": 4.99}, "level_above_valence_band_eV": {"HSE06": 0.96, "DD-r²SCAN": 1.63, "HISS": 1.56, "r²SCAN": 0.42}, "distance_between_the_minima_u½Å": {"HSE06": 2.84, "DD-r²SCAN": 3.0, "HISS": 3.65, "r²SCAN": 2.76}, "longest_move_of_an_atom_Å": {"HSE06": 0.35, "DD-r²SCAN": 0.41, "HISS": 0.56, "r²SCAN": 0.34}, "part_of_each_relaxation_energy_from_ions_beyond_the_cell_eV": 0.21, "states": [{"charge": 0, "net_spin_μB": 1, "structure_in_HSE06": "One Mg lies on a 4-fold site of Si, with 3 N at 1.93 to 1.94 Å. A 3-fold site of N is empty, 1.65 Å from the Mg.", "relaxation_is_a_rough_one_from_an_extended_curve_in": "HSE06, DD-r²SCAN, HISS and r²SCAN", "relaxation_energy_eV": {"HSE06": 1.34, "DD-r²SCAN": 1.45, "HISS": 1.55, "r²SCAN": 1.16}, "phonon_energy_meV": {"HSE06": 33, "DD-r²SCAN": 32, "HISS": 27, "r²SCAN": 32}, "Huang_Rhys_factor": {"HSE06": 36.0, "DD-r²SCAN": 40.0, "HISS": 52.0, "r²SCAN": 31.0}}, {"charge": -1, "net_spin_μB": 0, "structure_in_HSE06": "One Mg lies on a 4-fold site of Si, with 3 N at 1.94 to 1.95 Å. A 3-fold site of N is empty, 1.63 Å from the Mg.", "relaxation_energy_eV": {"HSE06": 1.59, "DD-r²SCAN": 1.73, "HISS": 2.04, "r²SCAN": 1.5}, "phonon_energy_meV": {"HSE06": 43, "DD-r²SCAN": 43, "HISS": 42, "r²SCAN": 42}, "Huang_Rhys_factor": {"HSE06": 34.0, "DD-r²SCAN": 37.0, "HISS": 45.0, "r²SCAN": 32.0}}], "electron_capture": {"reaction": "Mg_Si–v_N(0) + e⁻ → Mg_Si–v_N(-1)", "centre": "neutral", "energy_released_eV": {"HSE06": 4.81, "DD-r²SCAN": 5.32, "HISS": 5.06, "r²SCAN": 4.56}, "barrier_rests_on_an_extended_curve_in": "DD-r²SCAN and HISS", "Marcus's_barrier_eV": {"HSE06": 1.9, "DD-r²SCAN": 2.19, "HISS": 1.49, "r²SCAN": 1.97}, "emitted_light_eV": {"HSE06": 3.21, "DD-r²SCAN": 3.59, "HISS": 3.03, "r²SCAN": 3.07}, "its_width_at_0_K_eV": {"HSE06": 0.65, "DD-r²SCAN": 0.66, "HISS": 0.65, "r²SCAN": 0.64}, "doubts_on_the_cross_section": "In HSE06 the capture releases over three times its relaxation energy, where one vibration gives far too little, and other routes usually take over.", "direct_multiphonon_cross_section_at_300_K_cm²": {"HSE06": "under 1e-24", "DD-r²SCAN": "under 1e-24", "r²SCAN": "under 1e-24"}, "in_HSE06": {"coupling_eV_per_u½Å": 0.025, "coupling_taken_at": "Mg_Si–v_N(0)", "Sommerfeld_factor_at_300_K": 1.0}}, "hole_capture": {"reaction": "Mg_Si–v_N(-1) + h⁺ → Mg_Si–v_N(0)", "centre": "attractive", "energy_released_eV": {"HSE06": 0.96, "DD-r²SCAN": 1.63, "HISS": 1.56, "r²SCAN": 0.42}, "barrier_rests_on_an_extended_curve_in": "HSE06, DD-r²SCAN, HISS and r²SCAN", "barrier_on_the_curves_eV": {"HSE06": 0.03, "DD-r²SCAN": 0.01, "HISS": 0.0}, "Marcus's_barrier_eV": {"HSE06": 0.04, "DD-r²SCAN": 0.0, "HISS": 0.01, "r²SCAN": 0.15}, "absorbed_light_that_frees_the_carrier_eV": {"HSE06": 2.55, "DD-r²SCAN": 3.36, "HISS": 3.6, "r²SCAN": 1.92}, "doubts_on_the_cross_section": "A value over 4.2e-14 cm² passes what s-wave scattering allows at 300 K, so it only shows that the capture is very fast.", "direct_multiphonon_cross_section_at_300_K_cm²": {"HSE06": 4.2e-14, "DD-r²SCAN": 1.1e-13, "r²SCAN": 1e-15}, "its_range_among_the_hybrids_in_decades": 0.4, "in_HSE06": {"coupling_eV_per_u½Å": 0.019, "coupling_taken_at": "Mg_Si–v_N(0)", "Sommerfeld_factor_at_300_K": 21.0, "coefficient_at_300_K_cm³_per_s": 4.8e-07, "cross_section_cm²": {"150 K": 7.7e-14, "450 K": 2.9e-14}, "its_activation_energy_near_300_K_eV": -0.02}}, "agreement_between_methods": {"the_level_lies": {"in the gap's lower half": "HSE06, DD-r²SCAN, HISS and r²SCAN"}, "the_lower_barrier_on_the_curves_is": {"the hole's": "HSE06, DD-r²SCAN, HISS and r²SCAN"}, "the_electron's_capture_is": {"inverted": "HSE06, DD-r²SCAN, HISS and r²SCAN"}, "the_hole's_capture_is": {"not inverted": "HSE06 and r²SCAN", "inverted": "DD-r²SCAN and HISS"}, "range_of_λ_among_the_hybrids_as_percent_of_its_mean": 20}, "atoms_in_HSE06": {"orbital_that_takes_the_carrier": "By Löwdin's projections at x = 0.5 and one k-point, which can make like atoms differ, it has 24% on Si1 (mostly p), 24% on Si2 (mostly p), 8% on N5 (mostly p) and 7% on N4 (mostly p), and 4% on the half of the atoms that is furthest from the defect.", "bonds_and_near_distances_that_change_most_Å_from_0_to_-1": ["Si2–Si1 3.420 → 2.788", "Mg1–Si1 3.208 → 2.932", "Si2–Mg1 3.103 → 2.830", "Si2–N4 1.689 → 1.770", "N9–Si1 1.689 → 1.746", "N8–Si1 1.690 → 1.746", "Si2–N7 1.687 → 1.736", "Si2–N6 1.687 → 1.735", "N5–Si1 1.690 → 1.737"], "shortest_distances_between_a_vacancy's_neighbours_Å": ["Si–Mg 3.10 → 2.83 (3.00 in the perfect crystal)", "Mg–Si 3.21 → 2.93 (3.00 in the perfect crystal)", "Si–Si 3.42 → 2.79 (3.00 in the perfect crystal)"], "columns": "atom | place at x = 0, in Å from the defect's middle | move to x = 1, in Å | moments at x = 0 and 1, in μB | Bader charges likewise", "nearest_atoms": ["Mg1 | -0.63 0.53 0.00 | 0.02 0.00 0.00 | 0.11 0.00 | 1.68 1.69", "N1 | -0.69 1.57 -1.63 | -0.02 0.00 -0.01 | 0.00 0.00 | -2.38 -2.38", "N2 | -0.69 1.57 1.63 | -0.02 0.00 0.01 | 0.00 0.00 | -2.38 -2.38", "N3 | -2.18 -0.64 0.00 | -0.01 0.03 0.00 | 0.01 0.00 | -2.37 -2.37", "Si1 | 0.41 -2.50 0.00 | 0.07 0.31 0.00 | 0.23 0.00 | 2.70 2.36", "Si2 | 2.46 0.23 0.00 | -0.28 -0.21 0.00 | 0.23 0.00 | 2.70 2.33", "N4 | 2.02 1.86 0.00 | -0.05 -0.08 0.00 | 0.05 0.00 | -2.38 -2.38", "N5 | 2.03 -2.98 0.00 | 0.00 0.00 0.00 | 0.06 0.00 | -2.38 -2.39", "N6 | 3.09 -0.31 1.47 | -0.05 -0.04 -0.01 | 0.03 0.00 | -2.39 -2.39", "N7 | 3.09 -0.31 -1.47 | -0.05 -0.04 0.01 | 0.03 0.00 | -2.39 -2.39", "N8 | -0.38 -2.80 -1.47 | 0.02 0.09 0.03 | 0.03 0.00 | -2.38 -2.38", "N9 | -0.38 -2.80 1.46 | 0.02 0.09 -0.03 | 0.03 0.00 | -2.38 -2.38"]}, "curves_in_HSE06": {"columns": "x | Q in u½Å | the cell's energy in eV above its own minimum, of Mg_Si–v_N(0) | of Mg_Si–v_N(-1). Brackets mark a point that the curve leaves out, as one charge's electrons are changing their state there or before it, and a dash one that wasn't obtained.", "points": ["-1.68 | -4.78 | 2.558 | (6.803)", "-1.21 | -3.44 | 1.386 | 5.370", "-0.77 | -2.20 | 0.587 | 3.767", "-0.36 | -1.03 | 0.134 | 2.405", "0.00 | 0.00 | 0.000 | 1.389", "0.25 | 0.71 | 0.066 | 0.822", "0.50 | 1.42 | 0.265 | 0.386", "0.75 | 2.13 | (0.571) | 0.102", "1.00 | 2.84 | (0.608) | 0.000", "1.30 | 3.69 | (0.787) | 0.167", "1.55 | 4.42 | (1.258) | 0.632", "1.80 | 5.12 | (2.071) | 1.441", "2.03 | 5.78 | (3.288) | 2.655"]}, "host_crystal": {"primitive_cell_Å": ["0.0000 0.0000 -2.9061", "3.8027 -6.5865 0.0000", "-7.6055 0.0000 0.0000"], "supercell_matrix": [[0, 2, 1], [0, 1, -1], [-4, -1, 0]], "nearest_image_Å": 13.2, "means_over_directions_in_r²SCAN": {"optical_permittivity": 4.02, "static_permittivity": 7.75, "mean_longitudinal_optical_phonon_meV": 130}, "masses_of_one_band_and_valley_in_HSE06": {"electron": {"density_of_states": 0.71, "harmonic_mean": 0.47}, "hole": {"density_of_states": 1.0, "harmonic_mean": 0.96}}}, "notes_on_the_results": {"notes_with_values_in_HSE06_unless_they_name_another_method": ["Mg_Si–v_N(0) is never the lowest charge (a negative U), by at least 0.35 eV: +1 and -1 are equal at 1.31 eV from the valence band's edge.", "In HSE06 the carrier changes its orbital on the defect between the minima. The curves keep to one orbital, so barriers beyond that change are less sure.", "In HISS an atom ended over 0.25 Å from its start, so the values are for another structure than HSE06's."]}, "run_times": ["HSE06 relaxation and search for lower electronic states in our DFT code, 3 runs (167 atoms): 18 to 23 s each on one H200.", "HSE06 in our DFT code: both charges' relaxations, the points of both curves, and the searches for lower electronic states (167 atoms): 133 s on one H200.", "HSE06 relaxation of the perfect supercell, and band edges in the primitive cell, in our DFT code (168 atoms): 27 s on one H200.", "HSE06 electron–phonon couplings with the band edges in our DFT code (167 atoms): 87 s on one H200.", "DD-r²SCAN in our DFT code: both charges' relaxations, the points of both curves, and the searches for lower electronic states (167 atoms): 271 s on one H200.", "DD-r²SCAN relaxation of the perfect supercell, and band edges in the primitive cell, in our DFT code (168 atoms): 17 s on one H200.", "HISS in our DFT code: both charges' relaxations, the points of both curves, and the searches for lower electronic states (167 atoms): 206 s on one H200.", "HISS relaxation of the perfect supercell, and band edges in the primitive cell, in our DFT code (168 atoms): 37 s on one H200.", "r²SCAN in our DFT code: both charges' relaxations, the points of both curves, and the searches for lower electronic states (167 atoms): 313 s on 32 vCPUs (AMD EPYC).", "r²SCAN relaxation of the perfect supercell, and band edges in the primitive cell, in our DFT code (168 atoms): 12 s on 32 vCPUs (AMD EPYC)."]}